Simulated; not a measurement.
{"formula": "Ga2O3", "space_group": "C2/m", "property": "the electronic and static permittivities, Born charges and optical vibrations at Γ", "method": {"name": "the dielectric response, starting from the crystal as relaxed in PBE+D3", "program": "our DFT code", "run_in": "PBE+D3", "as_run": ["Our DFT code calculated the response to a field and the vibrations at Γ by perturbation theory in PBE+D3, for the relaxed crystal. The k-mesh may be coarse for the vibrations. It wasn't refined further, since a small error in their forces would change the static permittivity by under 4%."], "by_quantity": ["birefringence: PBE+D3, of the electrons alone, at long wavelengths; in size", "refractive index: PBE+D3, of the electrons alone, at long wavelengths"], "in_general": "Perturbation theory gives the electronic permittivity and, except in most magnets, the Born charges. Where it can't take the ground state's functional, another stands in. Harmonic vibrations give the ions' part. Against measurements, r²SCAN's electronic permittivity was typically 5% off (HSE06's 2%), at worst 31% high or 66% low, and the top frequency 3%. Across 120 crystals, r²SCAN's static permittivity was typically 4% off below 20, and 21% above. Our DFT code gives the electrons' response and force constants. A repeat uses VASP. Our own scripts take slopes where runs give only forces or Berry phases, impose symmetry and sum rules, find the modes, and apply Gonze and Lee's formulas."}, "caution": "Some of these results are doubtful; see the notes after them.", "values": {"electronic_permittivity": 4.17, "static_permittivity": 12.0, "refractive_index": 2.043, "birefringence": 0.029, "lowest_optical_vibration_at_Γ_in_cm⁻¹": 105, "highest_vibration_at_Γ_without_the_longitudinal_shift_in_cm⁻¹": 726, "highest_vibration_at_Γ_with_the_longitudinal_shift_in_cm⁻¹": 754}, "structure": {"cell": {"a": 12.353, "b": 3.067, "c": 5.848, "beta": 103.69}, "sites": [["Ga", "4i", 0.0905, 0, 0.2952], ["Ga", "4i", 0.3412, 0, 0.1862], ["O", "4i", 0.1656, 0, 0.609], ["O", "4i", 0.1732, 0, 0.0628], ["O", "4i", 0.4962, 0, 0.7556]], "relaxed_in": "PBE+D3", "starting_structure": "a measured one from the Crystallography Open Database"}, "notes_on_the_results": {"notes": ["Our DFT code calculated the response to a field and the vibrations at Γ by perturbation theory in PBE+D3, for the relaxed crystal. The k-mesh may be coarse for the vibrations. It wasn't refined further, since a small error in their forces would change the static permittivity by under 4%.", "Electronic permittivity ε∞, with the ions held: 4.21 along b, and from 4.09 to 4.21 in the plane of a and c, with a mean of 4.17. Well below the gap and above the vibrations, the mean gives a refractive index of 2.043, and the birefringence is 0.029.", "Born charges in e, as means over directions: Ga1 +2.92 (principal values +2.64, +2.91 and +3.21), Ga2 +3.29 (principal values +2.93, +3.47 and +3.48), O1 −2.03 (principal values −2.54, −2.12 and −1.44), O2 −2.19 (principal values −2.53, −2.06 and −1.97), O3 −1.99 (principal values −2.36, −2.29 and −1.33).", "Static permittivity, with the ions free and the cell held: 11.2 along b, and from 11.0 to 14.0 in the plane of a and c, with a mean of 12.0. Of the 7.87 that the ions add to the mean, 2.14 comes from the vibration at 188 cm⁻¹ (kinetic energy 85% O and 15% Ga), 1.20 from that at 407 cm⁻¹ (86% O and 14% Ga) and 1.17 from that at 288 cm⁻¹ (92% O). The polar vibrations' mean frequency, weighted by what each adds and taken over inverse squares, is 268 cm⁻¹.", "Optical vibrations at Γ, without the longitudinal shift, run from 105 to 726 cm⁻¹, and number 27. The lowest one's kinetic energy is 90% Ga, and the highest one's 97% O. With the field that a long polar wave brings, the highest frequency in any direction is 754 cm⁻¹, and that vibration's kinetic energy is 86% O and 14% Ga."]}, "run_times": {"this_calculation": ["Our DFT code, PBE+D3 DFPT Γ-point phonons, permittivity and Born charges with their ground state (10 atoms, 135 k-points, 240-point k-mesh for the field's response in a reduced basis): 94 s on 16 vCPUs (Intel Xeon)."]}}